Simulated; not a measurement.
{"formula": "CrPd4Au", "space_group": "C2/m", "property": "relaxed structure and formation energy", "method": {"name": "r²SCAN", "program": "dft", "known_error": "On magnetic metals in our tests, it missed measured formation enthalpies by 0.08 eV per atom and volumes by 2% on average. Its competing phases and elements may have used any of our builds. Put on one zero, their energies agreed within 0.13 meV per atom in nine of ten, but about one magnetic run in fifty ended in another state."}, "notes": ["A learned potential took the relaxation's first steps, and DFT finished it. No distortion of lower symmetry was looked for, except any that an order of spins or orbitals brings, so the crystal may be unstable against one.", "The values with spin–orbit coupling rest on a further run, with no atom moved and the spins started along c. All the others leave it out.", "The hull is built from a list of measured and predicted phases of these elements, in the same method. Most of those were relaxed by a learned potential and then loosely by DFT, which in a few left the potential's cell as it was.", "In our tests the cohesive energies of 22 transition metals missed by 0.4 eV per atom on average, and a compound carries its elements' errors in proportion.", "The states at the Fermi level are averaged over about 0.1 eV.", "A label such as Pd1 counts that element's sites, in the structure's order.", "The formation energy is relative to antiferromagnetic bcc Cr, fcc Pd (ferromagnetic in r²SCAN, unlike the real metal; the moments lower that metal by about 10 meV per Pd atom) and fcc Au.", "Our list of phases has no other structure of this formula, so none was compared.", "r²SCAN puts the magnetic metals Cr, Fe and Co too low in energy beside many of their compounds, so one that has been made can seem unstable, most of all where that element is among its competing phases. In our tests, the formation energies of CoSb, Co₂P, Zr₂Co, HfCo₂, FeGe, FeSi and Cr₃Si lay about 0.1 to 0.2 eV per atom above measured ones, but those of Pt's alloys with Cr or Fe (CrPt₃, FePt, FePt₃ and Fe₃Pt) lay about as far below.", "r²SCAN can give a metal moments that are too large, or that the real one lacks, and can choose the wrong order."], "values": {"formation_energy_eV_per_atom": -0.122, "energy_above_hull_meV_per_atom": 22, "cohesive_energy_eV_per_atom": 4.01, "band_gap_eV": 0.0, "states_at_fermi_level_per_eV_per_atom": 0.95, "unenhanced_sommerfeld_coefficient_mJ_per_K2_per_mol_of_atoms": 2.24, "density_g_per_cm3": 12.24, "volume_Å3_per_atom": 15.26, "magnetic_order": "antiferromagnetic", "kind_of_order_is_decided_in_this_method": true, "net_moment_μB_per_formula_unit": 0.0, "formation_energy_with_spin_orbit_eV_per_atom": -0.128, "band_gap_with_spin_orbit_eV": 0.0, "states_at_fermi_level_with_spin_orbit_per_eV_per_atom": 0.96, "dimensions_of_bonding": 3, "is_polar": false, "nearest_neighbours_Å": {"Pd–Pd": 2.76, "Cr–Pd": 2.77, "Pd–Au": 2.77}, "neighbours": {"Cr": "10 Pd (4 at 2.77, 4 at 2.78 and 2 at 2.79 Å) and 2 Au at 2.80 Å [cuboctahedron]", "Pd1": "7 Pd (4 at 2.78 and 3 at 2.80 Å), 2 Au at 2.78 Å and 3 Cr (2 at 2.78 and 1 at 2.79 Å) [cuboctahedron]", "Pd2": "7 Pd at 2.76 to 2.80 Å, 2 Cr at 2.77 Å and 3 Au (2 at 2.77 and 1 at 2.81 Å) [cuboctahedron]", "Au": "10 Pd (4 at 2.77, 4 at 2.78 and 2 at 2.81 Å) and 2 Cr at 2.80 Å [cuboctahedron]"}, "lowest_mixture_of_other_formulas": [{"formula": "CrPd3", "space_group": "Pm-3m", "share_of_atoms": 0.667, "formation_energy_eV_per_atom": -0.161, "structure_is_from": "the Materials Project"}, {"formula": "PdAu", "space_group": "I4_1/amd", "share_of_atoms": 0.333, "formation_energy_eV_per_atom": -0.111, "structure_is_from": "our own calculations"}], "energy_above_that_mixture_meV_per_atom": 22}, "structure": {"cell": {"a": 4.805, "b": 8.383, "c": 4.797, "beta": 108.63}, "sites": [["Cr", "2a", 0, 0, 0], ["Pd", "4g", 0, 0.3329, 0], ["Pd", "4h", 0, 0.1648, 0.5], ["Au", "2d", 0, 0.5, 0.5]], "relaxed_in": "r²SCAN", "before_relaxation": {"source": "a calculated one from the Alexandria database", "space_group": "C2/m", "cell": {"a": 4.845, "b": 8.443, "c": 4.845, "beta": 108.79}, "sites": [["Cr", "2a", 0, 0, 0], ["Pd", "4g", 0, 0.3324, 0], ["Pd", "4h", 0, 0.1647, 0.5], ["Au", "2d", 0, 0.5, 0.5]]}}, "run_times": {"relaxation_and_ground_state": ["The learned potential PET-OMat, first guess at the structure, which DFT may not use (6 atoms): 9 s on 4 vCPUs (Intel Xeon).", "r²SCAN single point, 2 runs (6 atoms, spin-polarised): 9 s (96 k-points) and 17 s (8×8×8 k-mesh, light settings) on 4 vCPUs (AMD EPYC).", "r²SCAN single point, 8 runs (spin-polarised): from 7 s (12 atoms, 256 k-points, light settings) to 29 s (12 atoms, 512 k-points) on 16 vCPUs, summing to 2.4 min.", "r²SCAN relaxation, 3 runs (spin-polarised): from 13 s (6 atoms, 8×8×8 k-mesh, 5 steps) to 27 s (6 atoms, 10×10×10 k-mesh, 5 steps) on 16 vCPUs (AMD EPYC), summing to 59 s.", "r²SCAN single point with band energies (12 atoms, 512 k-points, bands at 330 k-points, spin-polarised): 50 s on 16 vCPUs (AMD EPYC).", "r²SCAN single point with density of states (12 atoms, 108 k-points, 864-point k-mesh for the density of states, spin-polarised): 30 s on 16 vCPUs (AMD EPYC).", "r²SCAN+SOC single point with density of states (12 atoms, 108 k-points, 864-point k-mesh for the density of states): 92 s on 16 vCPUs (AMD EPYC).", "Together these used 1.7 vCPU-hours."]}}